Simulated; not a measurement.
{"material": "bilayer Nb₂SiTe₄", "family": "van der Waals bilayers", "design": {"layer": "Nb2SiTe4"}, "joint": "bilayer Nb₂SiTe₄", "method": "Two layers in vacuum, at 0 K, with their atoms and lattice relaxed in r²SCAN+rVV10 (PAW, 500 eV, and 700 eV for the lattice). They are also pressed up to 1.2 Å closer and relaxed again, and the lower minimum is kept. Stiffnesses are those between the layers' centres of mass, with each plane of atoms free to move as a whole, and that for shear is the mean of two directions. The parted layers keep the joint's lattice. Where a crystal has two unlike gaps that alternate, only one is calculated. Band gaps are found on a k-mesh, where any spin–orbit shift is r²SCAN's, and any shift to HSE06 is interpolated from a mesh that may be coarser. Energies and forces have no spin–orbit coupling or dipole correction. No other stacking, magnetic order or charge-density wave is sought.", "check_against_measurements": {"summary": "Against the shear modes of few-layer graphene, hBN and 18 stacks of chalcogenides, measured by Raman scattering or pump and probe, the mean shear stiffness was 38% off in a change between two of them, and it met the check's bar only without Bi₂Te₃ (Zhao et al., 2014), which had been set aside beforehand. It was too low in every case, and by 26 to 62% in the tellurides, among them MnBi₂Te₄ (Bartram et al., 2022), the only magnet or ternary, and one crystal's softer direction was threefold off (Froehlicher et al., 2017). Against breathing modes the normal stiffness was too low in 17 of 20 crystals, and most of its error is from Bi₂Te₃ and MnBi₂Te₄, whose measurements others contradict. The gap was 0.15 Å wider on average than 26 bulk crystals' (Crystallography Open Database), or 0.08 Å without the four whose outermost atoms are pnictogens. The work of separation missed its bar, and at 0.19 J/m² off in a change did no better than predicting none.", "properties": {"shear stiffness": {"bar": "met", "least_change_taken_as_resolved": "40%"}, "normal stiffness": {"bar": "missed, with an error in a change of 76% on all 20 crystals, against a bar of 28%, and 104% for predicting no change", "least_change_taken_as_resolved": "80%"}, "gap between the layers": {"bar": "missed, with an error in a change of 0.33 Å, against a bar of 0.15, and 0.64 for predicting no change", "least_change_taken_as_resolved": "0.35 Å"}}, "failed": {"work of separation": "an error in a change of 0.19 J/m², against a bar of 0.10 and 0.19 for predicting no change"}}, "start": "The layers began as they lie in a library's structure of the crystal, in space group 14, which a learned potential had relaxed. Their gap began at 3.67 Å. Once relaxed, they were pressed 1.2 Å closer and relaxed again, which led to the same energy, within 0.002 J/m².", "spins": "The calculation has no spin polarisation.", "k_mesh": [9, 7], "values": {"normal_stiffness_GPa_per_nm": 50.1, "breathing_mode_per_cm": 24.3, "breathing_mode_share_of_rigid_motion": 1.0, "shear_stiffness_GPa_per_nm": 15.4, "shear_modes_per_cm": [12.7, 14.2], "gap_between_outermost_nuclei_angstrom": 3.429, "nearest_atoms": "Te–Te", "nearest_distance_angstrom": 3.91, "work_of_separation_J_per_m2": 0.32, "rigid_pull_angstrom_and_J_per_m2": [[-0.361, 0.0468], [-0.181, 0.01], [-0.001, 0.0], [0.179, 0.0071], [0.359, 0.0242], [0.539, 0.0467], [0.719, 0.0713], [0.899, 0.096], [1.079, 0.1196]], "one_layer_as_it_lies_in_the_joint": {"method": "HSE06 plus r²SCAN's spin–orbit shift", "band_gap_eV": 0.87}, "bilayer": {"method": "HSE06 plus r²SCAN's spin–orbit shift", "band_gap_eV": 0.56}}, "structure_before_relaxing": {"lattice_angstrom": [[6.3944, 0.0, 0.0], [0.0, 7.9773, 0.0], [0.0, 0.0, 25.92]], "symbols": ["Nb", "Te", "Nb", "Si", "Te", "Nb", "Si", "Te", "Te", "Te", "Te", "Nb", "Te", "Te", "Nb", "Te", "Si", "Nb", "Te", "Nb", "Te", "Si", "Te", "Te", "Te", "Nb", "Te", "Te"], "positions_angstrom": [[5.221, 7.684, 9.239], [0.915, 0.14, 7.355], [0.146, 2.298, 9.236], [2.684, 1.001, 9.243], [4.451, 1.861, 7.356], [2.023, 6.286, 9.238], [5.879, 4.99, 9.231], [4.11, 5.856, 7.351], [4.453, 1.867, 11.122], [0.915, 0.145, 11.123], [4.112, 5.85, 11.118], [3.342, 3.695, 9.235], [1.254, 4.129, 11.119], [1.254, 4.133, 7.351], [5.511, 0.294, 16.681], [6.281, 6.117, 18.564], [1.654, 6.976, 16.677], [4.191, 5.68, 16.684], [0.228, 2.122, 18.569], [2.315, 1.691, 16.682], [3.423, 7.837, 18.565], [4.853, 2.988, 16.689], [6.279, 6.11, 14.798], [3.422, 7.833, 14.797], [0.225, 2.128, 14.802], [0.996, 4.282, 16.685], [3.084, 3.848, 14.801], [3.084, 3.844, 18.569]], "layer": [0, 0, 0, 0, 0, 0, 0, 0, 0, 0, 0, 0, 0, 0, 1, 1, 1, 1, 1, 1, 1, 1, 1, 1, 1, 1, 1, 1]}, "structure": {"lattice_angstrom": [[6.3598, 0.0002, 0.0], [0.0003, 7.9166, 0.0], [0.0, 0.0, 25.92]], "symbols": ["Nb", "Te", "Nb", "Si", "Te", "Nb", "Si", "Te", "Te", "Te", "Te", "Nb", "Te", "Te", "Nb", "Te", "Si", "Nb", "Te", "Nb", "Te", "Si", "Te", "Te", "Te", "Nb", "Te", "Te"], "positions_angstrom": [[5.185, 7.627, 9.368], [0.902, 0.133, 7.486], [0.14, 2.277, 9.365], [2.663, 0.994, 9.359], [4.423, 1.853, 7.485], [2.005, 6.236, 9.367], [5.842, 4.952, 9.355], [4.081, 5.815, 7.485], [4.418, 1.855, 11.246], [0.91, 0.141, 11.246], [4.089, 5.803, 11.244], [3.319, 3.669, 9.365], [1.234, 4.095, 11.243], [1.243, 4.092, 7.483], [5.489, 0.29, 16.553], [6.251, 6.064, 18.436], [1.651, 6.922, 16.562], [4.174, 5.64, 16.556], [0.234, 2.102, 18.436], [2.309, 1.681, 16.554], [3.413, 7.784, 18.435], [4.832, 2.965, 16.566], [6.256, 6.062, 14.675], [3.404, 7.776, 14.675], [0.226, 2.114, 14.677], [0.996, 4.248, 16.556], [3.08, 3.821, 14.678], [3.072, 3.825, 18.438]], "layer": [0, 0, 0, 0, 0, 0, 0, 0, 0, 0, 0, 0, 0, 0, 1, 1, 1, 1, 1, 1, 1, 1, 1, 1, 1, 1, 1, 1]}, "run_times": ["r²SCAN+rVV10 relaxation of the lattice in the DFT code, 2 runs (28 atoms): 393 to 636 s each on 16 vCPUs (AMD EPYC).", "r²SCAN+rVV10 relaxation, 3 runs (14 to 28 atoms): 42 to 157 s each on 16 vCPUs (AMD EPYC).", "r²SCAN+rVV10 single points, 10 runs (28 atoms): 82 to 1,276 s each on 16 vCPUs (AMD EPYC, Intel Xeon).", "r²SCAN+rVV10 band edges, 4 runs (14 to 28 atoms): 29 to 88 s each on 16 vCPUs (AMD EPYC, Intel Xeon).", "r²SCAN spin–orbit band edges, 2 runs (14 to 28 atoms): 99 to 309 s each on 60 vCPUs (AMD EPYC).", "HSE06 band edges, 2 runs (14 to 28 atoms): 129 to 2,215 s each on 16 vCPUs (AMD EPYC, Intel Xeon)."]}